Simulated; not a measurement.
{"formula": "LaEuZr2O7", "space_group": "Imma", "property": "Mössbauer parameters", "of": {"nucleus": "151Eu"}, "method": {"name": "r²SCAN", "program": "dft", "known_error": "In our tests its isomer shifts missed 26 measured ones by 1.3 mm/s on average, of a range of 14."}, "notes": ["The parameters are for atoms at rest. Velocities are for the γ ray of 21.54 keV. The coupling is eQVzz, for the ground level's tabulated quadrupole moment Q of +903 mb (Stone, IAEA, INDC(NDS)-0833, 2021).", "The isomer shift is against EuF₃, from the density at the nucleus by a straight line that is fitted to the measured shifts of 26 sites. It spreads the shifts of Eu(II) about half as widely again as they are measured. For Eu(III) it has held only in oxides and a fluoride. Beside Cl and Br, r²SCAN left that ion partly divalent, and its shift 4 mm/s too low. We haven't compared this nucleus's calculated couplings with measured ones.", "Spin–orbit coupling is left out, which can move the gradients at and beside Eu. In our tests it moved some heavy elements' by next to nothing, and Bi's in Bi₂Se₃ by over half.", "The gradients are those of the magnetic state, whose order, uneven filling of the orbitals or slight distortion can give a site a gradient or an asymmetry that the structure's symmetry forbids.", "The remaining notes are on the crystal's structure and ground state.", "r²SCAN puts Eu's filled 4f levels too high, which narrows the gap of a compound of divalent Eu or closes it, and its volume can be 5% too small. It also binds trivalent Eu too weakly, by about 0.6 eV for each Eu atom beyond its usual error, in our test against measurement.", "Beside the open 4f shell of trivalent Ce, Eu or Yb, the gap in r²SCAN usually opens at the 4f levels, and was 4 to 8 times too narrow in our tests on five oxides.", "r²SCAN can choose the wrong magnetic order, or give one to a crystal that really has none."], "caution": "The crystal's structure or ground state is in some doubt; see the notes after the results.", "values": {"sites": {"Eu": {"isomer_shift_mm_per_s": -0.3, "quadrupole_coupling_mm_per_s": null}}}, "structure": {"cell": {"a": 7.568, "b": 7.58, "c": 10.718}, "sites": [["La", "4a", 0, 0, 0], ["Eu", "4c", 0.25, 0.25, 0.25], ["Zr", "4b", 0, 0, 0.5], ["Zr", "4d", 0.25, 0.25, 0.75], ["O", "4e", 0, 0.25, 0.1326], ["O", "4e", 0, 0.25, 0.416], ["O", "4e", 0, 0.25, 0.8335], ["O", "16j", 0.2082, 0.0403, 0.6258]], "relaxed_in": "r²SCAN", "starting_structure": "a guess, made by putting other elements into another crystal's structure, and relaxing or resizing it with learned potentials"}, "ground_state": {"method": "r²SCAN", "program": "dft", "energy_above_hull_meV_per_atom": 2, "magnetic_order": "ferromagnetic", "kind_of_order_is_decided_in_this_method": false}, "notes_on_the_results": {"notes": ["At Eu the calculation gives a quadrupole coupling eQVzz of −24.92 mm/s, from Vzz = −19.8 towards a neighbouring O and η = 0.12, with Vzz in 10²¹ V/m².", "No quadrupole coupling is given as a value, since the f shell isn't half full, and this calculation can't be relied on for which of its orbitals are filled.", "No hyperfine field is given, since in our tests at Eu and Gd its contact part was 3 to 8 times the whole measured field.", "The remaining notes are on the crystal's structure and ground state.", "Its Eu has a moment of about 6 μB, which marks it as trivalent, or nearly so. The real trivalent ion has no moment in its ground state, since its orbital moment, which is left out here, cancels its spin. r²SCAN also puts its one empty majority-spin 4f level at or just above the Fermi level, which closes any real gap or makes it far too narrow.", "The magnetic order is undecided, since the lowest states are too close to rank with confidence.", "The gap depends on the order: in r²SCAN and on the same k-points, another state, with opposed spins and no net moment, has a gap that is 0.06 eV wider."]}, "run_times": {"this_property": ["r²SCAN single point with electric field gradients (22 atoms, 128 k-points, spin-polarised): 39 s on 16 vCPUs (Intel Xeon)."]}}